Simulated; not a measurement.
{"formula": "Rb4La3PuSe8", "space_group": "R-3m", "property": "Bader charges", "method": {"name": "r²SCAN+rVV10, with Bader's analysis of the density", "program": "our DFT code", "known_error": "In our tests on over 100 crystals, our DFT code's and VASP's mean charges of an element differed by 0.01 e in the median, and by about 0.3 e at most, in perchlorates, where our DFT code's match a calculation with all the electrons."}, "notes": ["A Bader charge is not an oxidation state: in a salt it's usually smaller, and in an alloy it also counts how the atoms share the space.", "Our own script averages the atoms' charges, and gives any maximum of the density on a bond between two like atoms of a non-metal or metalloid to those atoms.", "The values leave out spin–orbit coupling.", "The remaining notes are on the crystal's structure and ground state.", "A partly filled 5f shell has several states in r²SCAN, and a calculation can end in one that is up to 0.1 eV per atom above the lowest, with another gap and another ranking of the magnetic orders.", "r²SCAN puts the filled 5f levels of plutonium too high and the empty ones too low, so the real gap may be much wider than r²SCAN's.", "With spin–orbit coupling a gap in r²SCAN+rVV10 is usually too narrow, so it needn't be nearer the real one than the gap without.", "r²SCAN+rVV10 can choose the wrong magnetic order, or give one to a crystal that really has none."], "caution": "The crystal's structure or ground state is in some doubt; see the notes after the results.", "structure": {"cell": {"a": 8.824, "c": 23.618}, "sites": [["Rb", "3a", 0, 0, 0], ["Rb", "9e", 0.5, 0, 0], ["La", "9d", 0.5, 0, 0.5], ["Pu", "3b", 0, 0, 0.5], ["Se", "6c", 0, 0, 0.2353], ["Se", "18h", 0.1638, 0.8362, 0.5676]], "relaxed_in": "r²SCAN+rVV10", "starting_structure": "a calculated one from the Alexandria database"}, "values": {"mean_charges_e": {"Rb": 0.79, "La": 1.86, "Pu": 1.76, "Se": -1.31}, "mean_basin_volumes_Å3": {"Rb": 29.0, "La": 22.4, "Pu": 22.4, "Se": 40.6}}, "ground_state": {"method": "r²SCAN+rVV10", "program": "our DFT code", "energy_above_hull_meV_per_atom": 1, "magnetic_order": "ferromagnetic", "kind_of_order_is_decided_in_this_method": false}, "notes_on_the_results": {"notes": ["The remaining notes are on the crystal's structure and ground state.", "The ground state's moments on plutonium are the spins alone, without the orbital moments that spin–orbit coupling brings. The real moments on plutonium, and their order, may be quite different, or they may vanish.", "The magnetic order is undecided, since the lowest states are too close to rank with confidence."]}, "run_times": {"this_property": ["Our DFT code, r²SCAN+rVV10 single point with Bader charges (16 atoms, 72 k-points, spin-polarised): 94 s on 16 vCPUs (Intel Xeon)."]}}